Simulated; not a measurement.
{"subject": "A step of wet etching: the Ga–O bond of Ga(OH)₂(H₂O)–OGa(OH)₂(H₂O), attacked in water by HF₂⁻ with NH₄⁺, with 3 further water molecules", "context": "The cluster is a free molecule that stands for one site of Ga₂O₃, with no lattice to hold it. A metal starts with at most four neighbours here, fewer than it has in many solids, and so may react far more easily than its film. Its levels include its uptake of water, which is taken to be fast, so they aren't like for like with a nonmetal's. It can take up only the case's own few waters, which it shares with any second metal, so it may still have too few. The etchant is met in buffered HF. Clusters and etchants are crossed systematically, so this needn't be a workable etch, and one step's rate isn't a film's etch rate.", "cluster_smiles": "[OH][Ga]([OH])(<-[OH2])[O:2][Ga:1]([OH])([OH])<-[OH2]", "etchant_smiles": "[F-:3].F.[NH4+]", "numbered_atoms": "1 is the centre, 2 leaves it, and 3 or an atom like it attacks. Protons on N, O, S and halogens are free to move, so the names are of the starting forms.", "total_charge": 0, "method": {"search": "A learned potential (OrbMol-v2), with a correction for the solvent that we fitted to DFT, searched at random for the complexes, intermediates and saddles, with protons passing directly or by way of the other molecules. It kept only paths on which the named etchant breaks the named bond, though a water may bind the centre too, and which leave the cluster's other bonds whole. So an attack by another of the molecules, on another bond or on a capping group may be faster. It also left out structures with a further bridge to a metal, which can be much lower. Most of that search ran on a quicker network that we taught to copy the potential, which then refined the lowest. A second search tried more of the waters on each metal, and other ways of sharing them and their protons, at the minima and saddles of the likelier paths, and a third did so again at those that then seemed to decide the barrier. DFT converged those that seemed clearly lower, and ωB97M-V chose among them. B3LYP-D4 binds each of a metal's ligands about 10 kJ/mol more weakly than ωB97M-V. That, and its liking for H₃O⁺, were then allowed for in choosing those forms, the paths and the side wells. All structures are closed shells, so no path by way of radicals, or of the solid's own electrons and holes, was searched.", "structures_and_vibrations": "B3LYP-D4 in PySCF, in a C-PCM continuum of water with SMD's radii (but at least 2 Å for metals), then converged the lowest candidates, followed each saddle downhill to both its ends by relaxations in short steps, and gave the vibrations, by differences of its forces. Its basis is def2-SVP on H to F, and def2-TZVP on heavier atoms without the main groups' f functions, with diffuse functions on N, chalcogens and halogens. Every structure, vibration and energy here is from DFT or beyond. ", "energies": "Final energies are single points by PySCF, in the def2-TZVPD basis with density fitting, in SMD's continuum of water at 25 °C, with SMD18's radii for Br and I and at least 2 Å for each metal. Elements past Kr have def2's scalar-relativistic core potentials, and there is no other relativity, no spin–orbit coupling and no counterpoise correction. The second continuum is C-PCM, with 1.2 times the van der Waals radii (1.32 Å for H, and at least 2.4 Å for metals) and no surface tensions. The values in a vacuum are on the same structures. There most ions with two or more negative charges don't bind their last electrons, which only the basis holds in. CCSD(T) is a composite estimate of its basis limit in a vacuum, with ωB97M-V's solvation energy added: Hartree–Fock in quadruple zeta, MP2's correlation extrapolated from triple and quadruple zeta (both by PySCF), and Psi4's DLPNO-CCSD(T) less its local MP2 in triple zeta, with its normal cut-offs, but for a tight one on pairs and looser ones on triples. The bases are jun-cc-pV(n+d)Z for H, B to F and Al to Cl, cc-pwCVnZ for the d block, and aug-cc-pwCVnZ less its highest diffuse shell for the heavier p block, with core potentials from Cu on. The d block's outer cores and the heavier p block's d shells are correlated, and other cores are frozen. On 14 small reactions of ours, the local approximation was 0.014 eV (0.6% of their mean size) from canonical CCSD(T) on average, and at most 0.04 eV (3%), and bound every complex a little too weakly.", "charges_and_bond_orders": "Charges, Wiberg's bond orders (both in intrinsic atomic orbitals) and frontier levels are ωB97M-V's in SMD. Atoms are numbered by their lines in that point's own structure, and angles are in degrees.", "free_energies": "A free energy adds to each method's energy the zero-point and thermal terms of a rigid rotor and harmonic oscillator, with Grimme's free-rotor entropy for soft modes, at 1 mol/L. Each state is the lowest arrangement that was found for it, with no symmetry number or entropy of conformers, so values are for one bond. Changes of conformer and of hydrogen bonds, the moves of protons away from an intermediate's centre or within the reactants' and products' complexes, and a metal's uptake of water are all taken to be fast.", "barriers_and_rates": "The barrier is the largest rise in free energy along the path, from the separate reactants, their complex, or any intermediate that is reached before that rise's top. B3LYP-D4, with estimated thermal terms, judges which minima off the path are so reached. But where such a minimum seemed deep enough to raise the barrier, and its way in lay within about 30 kJ/mol of that top, ωB97M-V at 25 °C settles it for all methods. Every method's barrier is along the path that is lowest by ωB97M-V, which needn't be its own lowest. Rates are Eyring's, with no tunnelling or recrossing. The continuum is that of pure water at 25 °C at every temperature, which is a rough stand-in for a hot or concentrated bath, and its own entropy is counted in the energy. Bringing molecules together costs a gas's entropy here, so a barrier from the separate reactants probably grows too fast with temperature, by roughly 15 kJ/mol in 100 K, and these rates give no reliable activation energy."}, "known_errors": "These calculations missed their check against measurements, in every method. On 31 measured rates of molecules in water, ωB97M-V's barriers are 13 kJ/mol (17%) off on average, which is over a hundredfold in rate. It orders 49 of 53 clearly different pairs of molecules' rates rightly, but its differences are about as far off as the measured ones are large. Against 19 etch rates of Si, Ge and their compounds, each taken as one site's barrier, it's 27 kJ/mol (30%) off, and orders only 16 of 21 clear pairs rightly, so it doesn't predict selectivities. Its 22 activation energies are 30 kJ/mol (51%) too low on average. No molecule tested an oxidation, fluoride's attack on Si, or any bond of Si or Ge but Si–O, and nothing tested HfO₂, ZrO₂, a low-k film or any III–V compound but AlN. For metals, ωB97M-V's barriers are 15 kJ/mol (29%) too low on average for eight exchanges on dissolved Al and Ga. Against nine etch rates of metals' oxides they are 44 (54%) too low, and order only 8 of 14 clear pairs rightly. In our own tests, three new searches in place of the one, with an earlier and less thorough way of following them up, moved 102 barriers by 4 kJ/mol (6%) on average, 13 of them by over 10, and by at most 26. Converging and vibrating the structures again in a triple-zeta basis on every atom moved 21 smaller cases' barriers by 1.2 kJ/mol (1.4%) on average, and by at most 4. The forces leave out the grid's response. Adding it, on a finer grid, moved 34 structures' free energies by 0.3 kJ/mol on average (0.4% of a typical barrier), and by at most 3.", "separate_reactants": {"about": "The zero of every level is the cluster alone at 1 mol/L, and the etchant together with its waters at 1 mol/L, each in the continuum. That leaves out the coming together of HF₂⁻ and NH₄⁺ from a dilute bath, whose free energy is +11 kJ/mol by ωB97M-V at 1 mol/L, from three waters round each. The cluster's form has OH(Ga) and OH(Ga)(Ga) in place of the named form's O(Ga)(Ga) and OH₂(Ga), since none was found that is clearly lower by ωB97M-V. Its metal has taken up no more water there, so the other levels include any that it then binds.", "cluster": {"centre": "Ga6", "centre's_charge": 1.41, "centre's_neighbours": [{"atoms": "Ga6–O5", "group": "OH(Ga), which leaves", "length_ang": 1.939, "bond_order": 0.45, "charge": -0.82, "hydrogen_bonds_accepted": 0}, {"atoms": "Ga6–O7", "group": "OH", "length_ang": 1.832, "bond_order": 0.71, "charge": -0.93, "hydrogen_bonds_accepted": 0, "angle_from_the_leaving_atom": 109}, {"atoms": "Ga6–O8", "group": "OH", "length_ang": 1.834, "bond_order": 0.71, "charge": -0.94, "hydrogen_bonds_accepted": 0, "angle_from_the_leaving_atom": 111}, {"atoms": "Ga6–O9", "group": "OH", "length_ang": 1.877, "bond_order": 0.58, "charge": -0.85, "hydrogen_bonds_accepted": 1, "angle_from_the_leaving_atom": 97}], "highest_filled_eV": -10.924, "lowest_empty_eV": 0.273}, "etchant_with_its_waters": {"molecules": "HF₂⁻ + NH₄⁺ + 3 H₂O", "highest_filled_eV": -11.541}}, "mechanism": "binding first: the metal takes a new group, beside its waters or in place of one, and the bond breaks afterwards", "lowest_path_found": [{"point": "the reactants' complex", "molecules": "Ga₂H₉O₇⁺ + 2 F⁻ + NH₄⁺ + 3 H₂O", "free_energy_at_25_C_kJ_per_mol": {"ωB97M-V": -8.1, "PBE0-D3(BJ)": -20.4, "r²SCAN-D4": -25.0, "LC-ωPBE-D3(BJ)": -10.6, "ωB97M-V in C-PCM": -12.5}, "energy_without_thermal_terms_by_ωB97M-V_kJ_per_mol": -94.9, "centre": "Ga6", "centre's_charge": 1.42, "centre's_neighbours": [{"atoms": "Ga6–O5", "group": "OH(Ga), which leaves", "length_ang": 1.891, "bond_order": 0.52, "charge": -0.83, "hydrogen_bonds_accepted": 0}, {"atoms": "Ga6–O7", "group": "OH₂", "length_ang": 1.919, "bond_order": 0.48, "charge": -0.75, "hydrogen_bonds_accepted": 0, "angle_from_the_leaving_atom": 103}, {"atoms": "Ga6–O8", "group": "OH", "length_ang": 1.834, "bond_order": 0.69, "charge": -0.87, "hydrogen_bonds_accepted": 1, "angle_from_the_leaving_atom": 113}, {"atoms": "Ga6–O9", "group": "OH", "length_ang": 1.835, "bond_order": 0.69, "charge": -0.87, "hydrogen_bonds_accepted": 1, "angle_from_the_leaving_atom": 106}]}, {"point": "saddle 1", "what": "Between the two ends of its descents, Ga6–F11 forms.", "unstable_mode_per_cm": "75i", "that_mode_mostly_changes": ["Ga6–F11"], "free_energy_at_25_C_kJ_per_mol": {"ωB97M-V": -4.2, "PBE0-D3(BJ)": 9.5, "r²SCAN-D4": -18.8, "LC-ωPBE-D3(BJ)": 7.8, "ωB97M-V in C-PCM": -15.2}, "energy_without_thermal_terms_by_ωB97M-V_kJ_per_mol": -100.1, "centre": "Ga6", "centre's_charge": 1.32, "centre's_neighbours": [{"atoms": "Ga6–O5", "group": "OH(Ga), which leaves", "length_ang": 1.905, "bond_order": 0.49, "charge": -0.83, "hydrogen_bonds_accepted": 0}, {"atoms": "Ga6–O7", "group": "OH", "length_ang": 1.883, "bond_order": 0.57, "charge": -0.89, "hydrogen_bonds_accepted": 1, "angle_from_the_leaving_atom": 107}, {"atoms": "Ga6–O8", "group": "OH", "length_ang": 1.847, "bond_order": 0.7, "charge": -0.93, "hydrogen_bonds_accepted": 0, "angle_from_the_leaving_atom": 119}, {"atoms": "Ga6–O9", "group": "OH", "length_ang": 1.898, "bond_order": 0.57, "charge": -0.9, "hydrogen_bonds_accepted": 1, "angle_from_the_leaving_atom": 96}, {"atoms": "Ga6–F11", "group": "F", "length_ang": 2.407, "bond_order": 0.18, "charge": -0.65, "hydrogen_bonds_accepted": 2, "angle_from_the_leaving_atom": 83}]}, {"point": "intermediate 1", "what": "an intermediate with the bond whole, and a new group other than water on the metal", "molecules": "Ga₂H₉O₇F + F⁻ + NH₄⁺ + 3 H₂O", "free_energy_at_25_C_kJ_per_mol": {"ωB97M-V": -30.8, "PBE0-D3(BJ)": -29.8, "r²SCAN-D4": -43.4, "LC-ωPBE-D3(BJ)": -24.4, "ωB97M-V in C-PCM": -46.6}, "energy_without_thermal_terms_by_ωB97M-V_kJ_per_mol": -127.3, "centre": "Ga6", "centre's_charge": 1.39, "centre's_neighbours": [{"atoms": "Ga6–O5", "group": "OH(Ga), which leaves", "length_ang": 1.904, "bond_order": 0.51, "charge": -0.83, "hydrogen_bonds_accepted": 0}, {"atoms": "Ga6–O7", "group": "OH₂", "length_ang": 2.047, "bond_order": 0.37, "charge": -0.72, "hydrogen_bonds_accepted": 0, "angle_from_the_leaving_atom": 90}, {"atoms": "Ga6–O8", "group": "OH", "length_ang": 1.858, "bond_order": 0.63, "charge": -0.89, "hydrogen_bonds_accepted": 1, "angle_from_the_leaving_atom": 120}, {"atoms": "Ga6–F11", "group": "F", "length_ang": 1.833, "bond_order": 0.56, "charge": -0.64, "hydrogen_bonds_accepted": 0, "angle_from_the_leaving_atom": 115}, {"atoms": "Ga6–O14", "group": "OH₂", "length_ang": 2.05, "bond_order": 0.38, "charge": -0.72, "hydrogen_bonds_accepted": 0, "angle_from_the_leaving_atom": 93}]}, {"point": "saddle 2", "what": "Between the two ends of its descents, Ga6–F11 forms and H16 moves from F11 to O1.", "unstable_mode_per_cm": "100i", "that_mode_mostly_changes": ["Ga6–F11", "O1–H16", "F11–H16"], "free_energy_at_25_C_kJ_per_mol": {"ωB97M-V": -15.9, "PBE0-D3(BJ)": -15.6, "r²SCAN-D4": -27.7, "LC-ωPBE-D3(BJ)": -9.8, "ωB97M-V in C-PCM": -33.6}, "energy_without_thermal_terms_by_ωB97M-V_kJ_per_mol": -93.6, "centre": "Ga6", "centre's_charge": 1.38, "centre's_neighbours": [{"atoms": "Ga6–O5", "group": "OH(Ga), which leaves", "length_ang": 1.891, "bond_order": 0.5, "charge": -0.84, "hydrogen_bonds_accepted": 0}, {"atoms": "Ga6–O7", "group": "OH", "length_ang": 1.844, "bond_order": 0.66, "charge": -0.88, "hydrogen_bonds_accepted": 1, "angle_from_the_leaving_atom": 117}, {"atoms": "Ga6–O8", "group": "OH", "length_ang": 1.843, "bond_order": 0.66, "charge": -0.89, "hydrogen_bonds_accepted": 1, "angle_from_the_leaving_atom": 112}, {"atoms": "Ga6–F10", "group": "F", "length_ang": 1.866, "bond_order": 0.5, "charge": -0.63, "hydrogen_bonds_accepted": 1, "angle_from_the_leaving_atom": 97}, {"atoms": "Ga6–F11", "group": "FH", "length_ang": 2.603, "bond_order": 0.12, "charge": -0.59, "hydrogen_bonds_accepted": 0, "angle_from_the_leaving_atom": 79}], "other_changing_bonds": [{"atoms": "O1–H16", "length_ang": 1.257, "bond_order": 0.38}, {"atoms": "F11–H16", "length_ang": 1.107, "bond_order": 0.44}]}, {"point": "intermediate 2", "what": "an intermediate with the bond whole, and a new group other than water on the metal", "molecules": "Ga₂H₇O₆F₂⁻ + NH₄⁺ + 4 H₂O", "free_energy_at_25_C_kJ_per_mol": {"ωB97M-V": -45.6, "PBE0-D3(BJ)": -41.0, "r²SCAN-D4": -53.7, "LC-ωPBE-D3(BJ)": -34.3, "ωB97M-V in C-PCM": -61.1}, "energy_without_thermal_terms_by_ωB97M-V_kJ_per_mol": -137.8, "centre": "Ga6", "centre's_charge": 1.39, "centre's_neighbours": [{"atoms": "Ga6–O5", "group": "OH(Ga), which leaves", "length_ang": 1.911, "bond_order": 0.49, "charge": -0.84, "hydrogen_bonds_accepted": 0}, {"atoms": "Ga6–O7", "group": "OH₂", "length_ang": 2.103, "bond_order": 0.33, "charge": -0.71, "hydrogen_bonds_accepted": 0, "angle_from_the_leaving_atom": 88}, {"atoms": "Ga6–O8", "group": "OH", "length_ang": 1.847, "bond_order": 0.69, "charge": -0.94, "hydrogen_bonds_accepted": 0, "angle_from_the_leaving_atom": 124}, {"atoms": "Ga6–F10", "group": "F", "length_ang": 1.856, "bond_order": 0.5, "charge": -0.62, "hydrogen_bonds_accepted": 1, "angle_from_the_leaving_atom": 111}, {"atoms": "Ga6–F11", "group": "F", "length_ang": 1.912, "bond_order": 0.45, "charge": -0.63, "hydrogen_bonds_accepted": 1, "angle_from_the_leaving_atom": 92}]}, {"point": "saddle 3", "what": "Between the two ends of its descents, Ga6–O5 breaks.", "unstable_mode_per_cm": "140i", "that_mode_mostly_changes": ["O5–Ga6"], "free_energy_at_25_C_kJ_per_mol": {"ωB97M-V": -14.2, "PBE0-D3(BJ)": -14.8, "r²SCAN-D4": -23.2, "LC-ωPBE-D3(BJ)": -8.2, "ωB97M-V in C-PCM": -34.8}, "energy_without_thermal_terms_by_ωB97M-V_kJ_per_mol": -99.8, "centre": "Ga6", "centre's_charge": 1.42, "centre's_neighbours": [{"atoms": "Ga6–O5", "group": "OH(Ga), which leaves", "length_ang": 2.832, "bond_order": 0.09, "charge": -0.86, "hydrogen_bonds_accepted": 1}, {"atoms": "Ga6–O7", "group": "OH", "length_ang": 1.862, "bond_order": 0.59, "charge": -0.83, "hydrogen_bonds_accepted": 2, "angle_from_the_leaving_atom": 80}, {"atoms": "Ga6–O8", "group": "OH", "length_ang": 1.846, "bond_order": 0.65, "charge": -0.89, "hydrogen_bonds_accepted": 1, "angle_from_the_leaving_atom": 71}, {"atoms": "Ga6–F10", "group": "F", "length_ang": 1.845, "bond_order": 0.55, "charge": -0.66, "hydrogen_bonds_accepted": 0, "angle_from_the_leaving_atom": 176}, {"atoms": "Ga6–F11", "group": "F", "length_ang": 1.826, "bond_order": 0.56, "charge": -0.64, "hydrogen_bonds_accepted": 0, "angle_from_the_leaving_atom": 78}]}, {"point": "the products' complex", "molecules": "GaH₅O₄ + GaH₂O₂F₂⁻ + NH₄⁺ + 4 H₂O", "free_energy_at_25_C_kJ_per_mol": {"ωB97M-V": -22.5, "PBE0-D3(BJ)": -27.4, "r²SCAN-D4": -32.5, "LC-ωPBE-D3(BJ)": -16.0, "ωB97M-V in C-PCM": -33.0}, "energy_without_thermal_terms_by_ωB97M-V_kJ_per_mol": -116.8, "centre": "Ga6", "centre's_charge": 1.44, "centre's_neighbours": [{"atoms": "Ga6–O5", "group": "OH(Ga), which leaves", "length_ang": 4.105, "bond_order": 0, "charge": -0.9, "hydrogen_bonds_accepted": 1}, {"atoms": "Ga6–O7", "group": "OH", "length_ang": 1.86, "bond_order": 0.6, "charge": -0.84, "hydrogen_bonds_accepted": 2}, {"atoms": "Ga6–O8", "group": "OH", "length_ang": 1.817, "bond_order": 0.74, "charge": -0.95, "hydrogen_bonds_accepted": 0}, {"atoms": "Ga6–F10", "group": "F", "length_ang": 1.86, "bond_order": 0.49, "charge": -0.61, "hydrogen_bonds_accepted": 2}, {"atoms": "Ga6–F11", "group": "F", "length_ang": 1.823, "bond_order": 0.57, "charge": -0.64, "hydrogen_bonds_accepted": 0}]}], "barrier": {"at_25_C_kJ_per_mol": {"ωB97M-V": 31.4, "PBE0-D3(BJ)": 29.9, "r²SCAN-D4": 30.5, "LC-ωPBE-D3(BJ)": 26.1, "ωB97M-V in C-PCM": 28.1}, "range_over_the_methods_kJ_per_mol": 5.3, "that_range_as_percent_of_ωB97M-V's_barrier": 17, "by_ωB97M-V_it_runs": "from intermediate 2 to saddle 3", "its_parts_by_ωB97M-V_kJ_per_mol": {"energy_in_a_vacuum": 21.3, "the_continuum": 16.7, "zero_point_energy": -5.0, "thermal_enthalpy": -0.3, "minus_T_times_entropy": -1.2}, "the_same_rise_by_the_structures'_B3LYP-D4_kJ_per_mol": 27.3}, "rates": [{"celsius": 25, "barrier_by_ωB97M-V_kJ_per_mol": 31.4, "log10_of_the_rate_per_second_with_1_mol_per_L_of_etchant_with_its_parts_together": {"ωB97M-V": 7.3, "PBE0-D3(BJ)": 7.6, "r²SCAN-D4": 7.5, "LC-ωPBE-D3(BJ)": 8.2, "ωB97M-V in C-PCM": 7.9}}, {"celsius": 80, "barrier_by_ωB97M-V_kJ_per_mol": 31.6, "log10_of_the_rate_per_second_with_1_mol_per_L_of_etchant_with_its_parts_together": {"ωB97M-V": 8.2, "PBE0-D3(BJ)": 8.3, "r²SCAN-D4": 8.3, "LC-ωPBE-D3(BJ)": 9.0, "ωB97M-V in C-PCM": 8.6}}], "ways_into_side_wells": [{"from": "intermediate 2", "to": "an intermediate with the bond whole, and a new group other than water on the metal", "point": "saddle 4", "what": "Between the two ends of its descents, H24 moves from O5 to O15 and H33 moves from O15 to O13.", "unstable_mode_per_cm": "512i", "that_mode_mostly_changes": ["O15–H33", "O13–H33"], "free_energy_at_25_C_kJ_per_mol": {"ωB97M-V": -5.6, "PBE0-D3(BJ)": -15.3, "r²SCAN-D4": -26.1, "LC-ωPBE-D3(BJ)": -3.8, "ωB97M-V in C-PCM": -16.6}, "energy_without_thermal_terms_by_ωB97M-V_kJ_per_mol": -88.7, "centre": "Ga6", "centre's_charge": 1.41, "centre's_neighbours": [{"atoms": "Ga6–O5", "group": "O(Ga), which leaves", "length_ang": 1.812, "bond_order": 0.69, "charge": -0.98, "hydrogen_bonds_accepted": 1}, {"atoms": "Ga6–O8", "group": "OH", "length_ang": 1.849, "bond_order": 0.66, "charge": -0.88, "hydrogen_bonds_accepted": 1, "angle_from_the_leaving_atom": 116}, {"atoms": "Ga6–F10", "group": "F", "length_ang": 1.842, "bond_order": 0.54, "charge": -0.62, "hydrogen_bonds_accepted": 1, "angle_from_the_leaving_atom": 109}, {"atoms": "Ga6–F11", "group": "F", "length_ang": 1.845, "bond_order": 0.52, "charge": -0.62, "hydrogen_bonds_accepted": 1, "angle_from_the_leaving_atom": 113}], "other_changing_bonds": [{"atoms": "O5–H24", "length_ang": 1.565, "bond_order": 0.16}, {"atoms": "O13–H33", "length_ang": 1.163, "bond_order": 0.47}, {"atoms": "O15–H24", "length_ang": 1.022, "bond_order": 0.67}, {"atoms": "O15–H33", "length_ang": 1.264, "bond_order": 0.38}]}, {"from": "intermediate 1", "to": "an intermediate with the bond whole, and a new group other than water on the metal", "point": "saddle 5", "what": "Between the two ends of its descents, H24 moves from O5 to O13 and H30 moves from O13 to F10.", "unstable_mode_per_cm": "776i", "that_mode_mostly_changes": ["O5–H24", "O13–H24", "F10–H30", "O13–H30"], "free_energy_at_25_C_kJ_per_mol": {"ωB97M-V": 5.1, "PBE0-D3(BJ)": -9.8, "r²SCAN-D4": -19.1, "LC-ωPBE-D3(BJ)": 0.1, "ωB97M-V in C-PCM": -10.6}, "energy_without_thermal_terms_by_ωB97M-V_kJ_per_mol": -66.1, "centre": "Ga6", "centre's_charge": 1.39, "centre's_neighbours": [{"atoms": "Ga6–O5", "group": "O(Ga), which leaves", "length_ang": 1.865, "bond_order": 0.57, "charge": -0.93, "hydrogen_bonds_accepted": 1}, {"atoms": "Ga6–O7", "group": "OH", "length_ang": 1.844, "bond_order": 0.66, "charge": -0.9, "hydrogen_bonds_accepted": 1, "angle_from_the_leaving_atom": 113}, {"atoms": "Ga6–O8", "group": "OH", "length_ang": 1.858, "bond_order": 0.63, "charge": -0.9, "hydrogen_bonds_accepted": 1, "angle_from_the_leaving_atom": 111}, {"atoms": "Ga6–F11", "group": "F", "length_ang": 1.838, "bond_order": 0.56, "charge": -0.65, "hydrogen_bonds_accepted": 0, "angle_from_the_leaving_atom": 105}], "other_changing_bonds": [{"atoms": "O5–H24", "length_ang": 1.279, "bond_order": 0.34}, {"atoms": "F10–H30", "length_ang": 1.174, "bond_order": 0.38}, {"atoms": "O13–H24", "length_ang": 1.149, "bond_order": 0.49}, {"atoms": "O13–H30", "length_ang": 1.176, "bond_order": 0.46}]}, {"from": "an intermediate with the bond whole, and a new group other than water on the metal", "to": "an intermediate with the bond whole, and a new group other than water on the metal", "point": "saddle 6", "what": "Between the two ends of its descents, Ga6–F11 forms.", "unstable_mode_per_cm": "102i", "that_mode_mostly_changes": ["Ga6–F11"], "free_energy_at_25_C_kJ_per_mol": {"ωB97M-V": 13.0, "PBE0-D3(BJ)": 12.5, "r²SCAN-D4": -0.6, "LC-ωPBE-D3(BJ)": 17.3, "ωB97M-V in C-PCM": 2.3}, "energy_without_thermal_terms_by_ωB97M-V_kJ_per_mol": -77.2, "centre": "Ga6", "centre's_charge": 1.35, "centre's_neighbours": [{"atoms": "Ga6–O5", "group": "O(Ga), which leaves", "length_ang": 1.815, "bond_order": 0.69, "charge": -0.98, "hydrogen_bonds_accepted": 1}, {"atoms": "Ga6–O7", "group": "OH", "length_ang": 1.85, "bond_order": 0.65, "charge": -0.89, "hydrogen_bonds_accepted": 1, "angle_from_the_leaving_atom": 129}, {"atoms": "Ga6–O8", "group": "OH₂", "length_ang": 1.982, "bond_order": 0.41, "charge": -0.72, "hydrogen_bonds_accepted": 0, "angle_from_the_leaving_atom": 101}, {"atoms": "Ga6–F10", "group": "F", "length_ang": 1.825, "bond_order": 0.57, "charge": -0.64, "hydrogen_bonds_accepted": 0, "angle_from_the_leaving_atom": 111}, {"atoms": "Ga6–F11", "group": "F", "length_ang": 2.654, "bond_order": 0.13, "charge": -0.67, "hydrogen_bonds_accepted": 2, "angle_from_the_leaving_atom": 85}], "other_imaginary_modes_counted_as_real_per_cm": ["41i"]}], "net_reaction": {"about": "That bond's reaction with the neutral reagent, between separate molecules in the continuum with no explicit water, each at 1 mol/L but for water, which is pure. The form of [OH][Ga]([OH])(<-[OH2])[O][Ga]([OH])([OH])<-[OH2] that is used has OH(Ga) and OH(Ga)(Ga) in place of the named form's O(Ga)(Ga) and OH₂(Ga), since none was found that is clearly lower by ωB97M-V. Against eight measured equilibria, ωB97M-V's net reactions are 28 kJ/mol (109%) too favourable for the four in which HF replaces a borate's OH, and 6 (47%) off on average for the rest. Against the NBS tables (Wagman et al., J. Phys. Chem. Ref. Data 11, Suppl. 2, 1982), ωB97M-V in SMD hydrates a lone HF 14 kJ/mol (43%) too weakly, and a water 4 kJ/mol (16%) too strongly, which by itself makes the side with HF too high.", "smiles": "F + [OH][Ga]([OH])(<-[OH2])[O][Ga]([OH])([OH])<-[OH2] >> [OH][Ga]([OH])(<-[OH2])[F] + [OH][Ga]([OH])([OH])<-[OH2]", "free_energy_at_25_C_kJ_per_mol": {"ωB97M-V": -4.4, "PBE0-D3(BJ)": 2.7, "r²SCAN-D4": 0.9, "LC-ωPBE-D3(BJ)": -1.1, "CCSD(T)": -4.4, "ωB97M-V in C-PCM": 6.8}, "energy_without_thermal_terms_by_ωB97M-V_kJ_per_mol": 10.5}, "other_saddles_or_held_points": {"about": "These are the structures' own B3LYP-D4 energies, with no thermal terms, above the reactants' complex. None is on the paths above.", "list": [{"between": ["the products' complex", "intermediate 1"], "is_a_saddle": true, "energy_kJ_per_mol": 22.7, "changing_bonds_ang": ["O–Ga 2.70"]}, {"between": ["the reactants' complex", "an intermediate with the bond whole, and a new group other than water on the metal"], "is_a_saddle": true, "energy_kJ_per_mol": 49.9, "changing_bonds_ang": ["Ga–F 2.73"]}]}, "starts_in_the_search": 10353, "series": ["M(OH)₂(H₂O)–OM(OH)₂(H₂O), in which what changes is the element M", "Ga(OH)₂(H₂O) bound to a metal through O, in which what changes is the group that leaves", "Ga(OH)₂(H₂O)–OGa(OH)₂(H₂O) with each etchant"], "structures_ang": {"the separate cluster": ["O 1.829 2.489 -0.461", "Ga 1.471 0.730 -0.141", "O 2.714 -0.422 0.533", "O 0.746 0.030 -1.801", "O -0.100 0.501 0.913", "Ga -1.628 -0.670 0.683", "O -3.132 0.210 1.251", "O -1.444 -2.190 1.691", "O -1.469 -0.899 -1.173", "H 2.620 2.787 0.013", "H 3.601 -0.238 0.189", "H -0.212 -0.399 -1.641", "H 0.670 0.684 -2.516", "H -3.333 0.975 0.692", "H -0.655 -2.691 1.438", "H -0.054 0.915 1.790", "H -1.624 -1.813 -1.457"], "the reactants' complex": ["O 0.225 3.175 1.736", "Ga -0.570 1.636 1.154", "O -1.695 0.652 2.228", "O -1.544 2.038 -0.455", "O 0.804 0.436 0.668", "Ga 1.390 -0.058 -1.060", "O -0.034 -1.181 -1.686", "O 1.508 1.372 -2.203", "O 2.907 -1.062 -0.821", "F -0.569 -2.912 -0.009", "F -2.218 0.060 -1.776", "N -2.717 -1.357 0.529", "O 3.369 -2.404 1.462", "O -0.092 3.480 -2.059", "O 0.730 -1.791 1.976", "H -0.425 3.821 2.051", "H -2.371 1.203 2.651", "H -1.847 1.226 -1.016", "H -1.041 2.661 -1.074", "H -0.237 -1.948 -1.016", "H 2.425 1.552 -2.459", "H 3.290 -1.376 -1.654", "H 3.262 -1.962 0.578", "H -0.914 -0.675 -1.795", "H -3.615 -1.786 0.764", "H -2.773 -0.847 -0.378", "H -1.969 -2.083 0.423", "H -2.430 -0.668 1.263", "H 3.527 -3.339 1.262", "H 0.779 -0.405 1.253", "H 0.352 4.196 -1.578", "H 0.588 2.753 -2.142", "H 0.241 -2.304 1.278", "H 1.665 -2.100 1.904"], "saddle 1": ["O -2.048 2.287 2.110", "Ga -0.853 0.675 -1.226", "O 0.887 -0.112 -2.014", "O 0.119 2.396 -0.680", "O -0.342 -0.138 0.481", "Ga 1.138 0.244 1.619", "O 2.048 1.714 0.872", "O 1.921 -1.130 2.573", "O 0.131 1.117 2.972", "F -1.243 -2.580 0.217", "F 2.385 -0.818 -0.144", "N 1.285 -3.258 -0.229", "O -1.333 1.499 -2.843", "O -2.549 1.312 -0.256", "O -1.837 -1.088 -1.682", "H -1.209 1.854 2.471", "H 1.554 -0.374 -1.288", "H 0.949 2.228 -0.103", "H 0.402 2.910 -1.452", "H 1.339 0.496 -2.619", "H 2.544 -1.588 1.990", "H 0.684 1.654 3.557", "H -1.849 0.904 -3.404", "H 2.738 1.357 0.291", "H 1.412 -3.694 -1.147", "H 0.257 -3.081 -0.052", "H 1.792 -2.334 -0.196", "H 1.660 -3.887 0.488", "H -2.745 2.075 2.749", "H -0.656 -1.077 0.534", "H -2.373 1.690 0.670", "H -3.009 2.004 -0.756", "H -1.652 -1.800 -0.973", "H -1.549 -1.458 -2.532"], "intermediate 1": ["O 2.121 0.897 1.058", "Ga 1.054 1.523 -0.323", "O 1.479 1.015 -2.051", "O 0.847 3.330 0.029", "O -0.631 0.653 -0.071", "Ga -1.208 -0.376 1.424", "O -0.006 0.748 2.641", "O -0.259 -1.889 1.935", "O 2.134 -1.905 0.759", "F -1.510 -2.254 -1.888", "F -2.678 0.279 2.300", "N 1.142 -1.787 -1.912", "O -1.872 0.273 -2.409", "O -2.471 -1.507 0.272", "O -0.562 3.351 2.351", "H 2.313 -0.058 0.938", "H 2.358 1.318 -2.320", "H -0.098 3.434 1.473", "H -0.292 1.708 2.632", "H 0.906 0.775 2.223", "H -0.706 -2.693 1.634", "H 2.727 -2.548 1.175", "H 1.268 -1.959 1.257", "H -1.134 0.524 -0.925", "H 0.115 -2.011 -1.905", "H 1.615 -2.347 -2.626", "H 1.284 -0.768 -2.105", "H 1.555 -1.988 -0.978", "H -1.271 0.576 -3.106", "H -1.762 -0.714 -2.374", "H -3.305 -1.061 0.055", "H -2.079 -1.847 -0.618", "H -1.499 3.506 2.157", "H 0.425 3.802 -0.704"], "saddle 2": ["O 2.084 0.856 1.757", "Ga 1.279 1.284 0.094", "O 2.460 1.365 -1.308", "O 0.126 2.715 0.287", "O 0.248 -0.279 -0.155", "Ga -0.789 -1.199 1.131", "O -0.982 -0.407 2.784", "O -0.665 -3.025 0.919", "O -0.635 -3.546 -1.754", "F -2.459 -0.825 0.387", "F 1.592 -1.419 2.158", "N -2.287 1.726 -0.713", "O -0.070 2.125 3.074", "O -0.467 -0.921 -2.568", "O 1.968 -0.097 -3.531", "H 1.863 -0.357 2.002", "H 2.770 2.266 -1.483", "H -0.069 2.803 1.241", "H -0.344 -0.806 3.395", "H -0.519 -1.895 -2.409", "H -1.464 -3.999 -1.965", "H 2.661 -0.772 -3.582", "H -0.660 -3.404 -0.770", "H 2.191 0.443 -2.727", "H -1.394 2.144 -0.332", "H -2.215 1.645 -1.733", "H -2.428 0.777 -0.306", "H -3.084 2.327 -0.483", "H 0.153 -3.361 1.315", "H -0.309 2.473 3.945", "H 0.395 -0.752 -3.020", "H 1.601 1.358 2.448", "H -0.498 1.230 3.005", "H -0.053 -0.477 -1.103"], "intermediate 2": ["O 1.471 1.556 -0.026", "Ga 0.603 0.870 1.467", "O 1.840 0.236 2.686", "O -0.685 2.013 2.171", "O -0.455 -0.537 0.754", "Ga -2.275 -0.553 0.169", "O -2.781 0.497 1.919", "O -3.512 -1.819 0.697", "O 2.807 -2.198 2.041", "F -2.710 1.031 -0.694", "F -1.823 -1.419 -1.475", "N -0.488 2.092 -1.940", "O 2.196 -0.350 -1.885", "O -0.217 -0.401 -3.288", "O 1.233 -2.315 -0.217", "H 2.133 2.229 0.194", "H 1.471 0.191 3.582", "H -2.042 1.152 2.138", "H -0.446 2.356 3.045", "H -2.853 -0.092 2.686", "H -3.552 -2.530 0.042", "H 2.495 -1.291 2.309", "H 3.755 -2.099 1.867", "H 0.118 -1.254 0.339", "H -0.515 3.020 -2.370", "H -0.339 1.357 -2.658", "H 0.286 2.028 -1.235", "H -1.389 1.879 -1.468", "H 1.412 -0.364 -2.477", "H 1.996 0.364 -1.232", "H -0.411 -0.743 -4.172", "H -0.851 -0.844 -2.667", "H 1.674 -1.705 -0.859", "H 1.851 -2.356 0.553"], "saddle 3": ["O -1.110 -0.881 0.935", "Ga 0.366 0.201 1.573", "O 1.442 -0.817 2.672", "O -0.544 1.620 2.320", "O 1.309 0.655 0.051", "Ga 0.720 -0.771 -2.324", "O -0.992 -0.629 -1.607", "O 2.026 -1.685 -1.394", "O 1.890 -2.974 1.013", "F 0.463 -1.726 -3.882", "F 1.272 0.848 -2.963", "N 0.606 2.980 -1.169", "O -2.764 2.403 1.020", "O -1.968 1.963 -1.579", "O -0.747 -3.453 1.269", "H -1.132 -0.812 -0.085", "H 1.008 -1.051 3.506", "H 0.039 2.350 2.574", "H 1.836 -2.237 1.668", "H -1.612 -1.209 -2.077", "H 2.554 -2.229 -1.998", "H 1.018 2.146 -0.676", "H 1.933 -2.517 0.135", "H -0.916 -3.792 2.162", "H 2.125 0.142 -0.051", "H 0.646 3.815 -0.578", "H 1.117 3.143 -2.041", "H -0.392 2.734 -1.388", "H -1.958 2.119 1.531", "H -1.018 -1.868 1.136", "H -1.659 1.027 -1.614", "H -2.323 2.080 -0.665", "H -3.480 1.836 1.342", "H 0.246 -3.411 1.182"], "the products' complex": ["O -0.298 -1.338 1.151", "Ga 0.297 0.377 1.833", "O 1.905 -0.010 2.659", "O -1.181 0.837 2.847", "O 0.560 1.597 0.480", "Ga 0.475 -1.294 -2.433", "O 1.095 -2.119 -0.886", "O 1.280 0.258 -2.928", "O 3.279 -1.130 0.530", "F -1.340 -0.949 -2.221", "F 0.472 -2.518 -3.785", "N -1.616 1.674 -1.138", "O -3.260 1.066 1.144", "O -2.698 -1.427 0.135", "O 2.966 1.149 -0.874", "H -1.257 -1.383 0.826", "H 1.792 -0.623 3.401", "H -1.031 1.644 3.362", "H 2.846 -0.802 1.356", "H 1.092 -3.086 -0.965", "H 1.904 0.587 -2.246", "H -1.711 2.503 -1.730", "H 2.550 -1.556 0.024", "H 3.241 0.341 -0.364", "H 1.428 1.501 0.030", "H -1.613 0.819 -1.718", "H -0.714 1.704 -0.579", "H -2.398 1.620 -0.461", "H -2.551 1.040 1.845", "H 0.264 -1.684 0.379", "H -2.384 -1.288 -0.782", "H -3.052 -0.555 0.429", "H -4.082 1.313 1.591", "H 3.740 1.731 -0.913"], "saddle 4": ["O 0.963 1.413 -0.935", "Ga 0.987 1.014 0.914", "O 2.793 0.824 1.345", "O 0.122 2.312 1.929", "O 0.060 -0.567 1.099", "Ga -1.742 -0.752 1.120", "O -1.141 1.195 4.118", "O -2.455 -1.970 -0.074", "O 3.794 -1.473 0.404", "F -2.294 -1.074 2.848", "F -2.634 0.813 0.720", "N -1.693 1.670 -1.729", "O 0.854 -0.802 -2.300", "O -1.778 -1.090 -2.522", "O 1.337 -2.226 -0.402", "H 1.618 2.077 -1.195", "H 2.943 0.892 2.300", "H -1.561 0.387 3.766", "H 0.698 3.061 2.139", "H -0.683 1.597 3.340", "H -2.102 -2.863 0.066", "H 4.402 -1.253 -0.318", "H 3.479 -0.594 0.761", "H 0.804 -1.661 0.263", "H -2.006 2.486 -2.262", "H -1.850 0.796 -2.263", "H -0.671 1.734 -1.500", "H -2.212 1.585 -0.836", "H -0.125 -0.932 -2.471", "H 0.936 0.106 -1.849", "H -2.074 -1.489 -1.655", "H -2.177 -1.623 -3.226", "H 1.118 -1.540 -1.441", "H 2.288 -2.052 -0.154"], "saddle 5": ["O 1.651 -0.724 1.306", "Ga 1.177 0.595 -0.040", "O 2.129 0.129 -1.554", "O 1.547 2.259 0.663", "O -0.626 0.394 -0.359", "Ga -1.882 0.146 0.997", "O -1.483 1.064 2.546", "O -2.056 -1.648 1.444", "O 0.280 -2.854 0.819", "F 0.050 -3.041 -1.839", "F -3.468 0.729 0.273", "N 0.726 0.373 -3.856", "O -1.134 -1.053 -2.241", "O 0.742 0.091 3.605", "O -0.415 3.560 1.944", "H 1.168 -1.608 1.112", "H 3.050 0.428 -1.519", "H 2.431 2.322 1.053", "H -1.204 1.988 2.350", "H -0.138 0.445 3.273", "H -0.614 -2.482 1.053", "H 0.242 -2.977 -0.161", "H -2.807 -2.065 0.995", "H -0.911 -0.360 -1.351", "H 0.496 1.341 -4.102", "H 1.155 -0.088 -4.665", "H 1.378 0.347 -3.019", "H -0.134 -0.132 -3.572", "H -2.088 -1.222 -2.268", "H -0.565 -2.064 -2.053", "H 0.521 -0.633 4.210", "H 1.350 -0.443 2.234", "H 0.335 3.127 1.452", "H -0.904 4.057 1.271"], "saddle 6": ["O 2.304 -0.883 0.783", "Ga 1.731 0.477 -0.532", "O 2.395 -0.090 -2.165", "O 2.430 2.084 0.012", "O -0.077 0.260 -0.596", "Ga -1.160 -0.678 0.518", "O -0.766 -1.412 2.170", "O -2.324 0.764 1.222", "O -3.462 2.020 -0.787", "F -2.375 -1.655 -0.431", "F 0.613 -2.627 0.199", "N 0.902 -2.430 -2.421", "O -0.503 2.305 2.419", "O 1.193 0.168 3.000", "O -1.414 1.514 -2.477", "H 1.684 -1.683 0.612", "H 3.363 -0.101 -2.205", "H 2.072 2.348 0.873", "H -0.251 -2.211 1.961", "H 0.425 -0.458 2.841", "H -2.799 1.264 0.486", "H -2.785 1.842 -1.496", "H -4.270 1.571 -1.082", "H -0.870 1.012 -1.795", "H 0.734 -2.613 -1.391", "H 0.013 -2.229 -2.890", "H 1.533 -1.594 -2.491", "H 1.338 -3.243 -2.866", "H -1.722 1.423 1.683", "H -0.079 2.870 1.755", "H 1.485 0.022 3.912", "H 2.069 -0.544 1.691", "H 0.182 1.636 2.659", "H -1.610 0.870 -3.173"]}, "run_times": ["search by a learned potential (OrbMol-v2) plus a model of solvation (34 atoms): 1,247 s on 32 vCPUs (AMD EPYC).", "convergence of saddles, with the descents to their ends, by B3LYP-D4 in C-PCM water, in PySCF, 14 runs (34 atoms): 576 to 1,451 s each on 16 vCPUs (AMD EPYC, Intel Xeon).", "relaxation of the lowest candidates by B3LYP-D4 in C-PCM water, in PySCF, 5 runs (34 atoms): 365 to 784 s each on 16 vCPUs (AMD EPYC).", "search by a learned potential (OrbMol-v2) plus a model of solvation, 7 runs (17 to 34 atoms): 89 to 2,433 s each on 16 vCPUs (AMD EPYC).", "vibrations by B3LYP-D4 in C-PCM water, in PySCF, 13 runs (34 atoms): 1,167 to 3,151 s each on 32 vCPUs (AMD EPYC, Intel Xeon).", "def2-TZVPD single points in PySCF, in four functionals in SMD water, and in ωB97M-V also in C-PCM and a vacuum, 18 runs (34 atoms): 1,083 to 1,795 s each on 8 vCPUs (AMD EPYC, Intel Xeon).", "relaxation of the lowest candidates by B3LYP-D4 in C-PCM water, in PySCF, 2 runs (17 atoms): 190 to 328 s each on 8 vCPUs (Intel Xeon).", "vibrations by B3LYP-D4 in C-PCM water, in PySCF, 4 runs (17 atoms): 160 to 353 s each on 16 vCPUs (AMD EPYC, Intel Xeon).", "def2-TZVPD single points in PySCF, in four functionals in SMD water, and in ωB97M-V also in C-PCM and a vacuum, 7 runs (2 to 17 atoms): 11 to 477 s each on 4 vCPUs (AMD EPYC).", "relaxation of the lowest candidates by B3LYP-D4 in C-PCM water, in PySCF, 6 runs (2 to 17 atoms): 12 to 290 s each on 4 vCPUs (AMD EPYC).", "search by a learned potential (OrbMol-v2) plus a model of solvation, 3 runs (2 to 10 atoms): 11 to 220 s each on 4 vCPUs (AMD EPYC).", "vibrations by B3LYP-D4 in C-PCM water, in PySCF, 3 runs (2 to 10 atoms): 7 to 166 s each on 4 vCPUs (AMD EPYC)."]}